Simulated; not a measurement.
{"series": "Permittivity and gap: rutile TiO₂ with 1 M for Ti in 8 formula units, as a (101) film clamped to the lattice of IrO₂", "what_changes": "M", "about": "These values are gathered from the members' own records, and the series may have further members that aren't given here. A pair of members is compared in the methods that have both. The methods disagree on it if two put it in opposite orders, each by more than any stated margin, and it's otherwise too close to tell if one is within that margin. Signs are counted likewise. A percentage is null where the mean size is within the margin. Agreement between methods doesn't show that they're right.", "quantities": [{"quantity": "1000 over the static permittivity normal to the film", "methods_and_checks": ["DFT in VASP at 0 K, in small ordered cells, from structures that the learned potential PET-MAD proposed. Each functional has its own relaxations. A ferroelectric cell's permittivity is that of one frozen domain. So a dopant or strain that makes it more polar can lower it here, and yet raise it at room temperature, by bringing the Curie point nearer. No such permittivity has a check against measurements. Of the checks against measurements that bear on such cells, r²SCAN+rVV10 passed 1 and missed 4, as the members' records say. It missed the check of changes with doping and alloying. A doped cell is one arrangement in one shape of cell, either of which can decide the sign of a change. Undoped rutile TiO₂ is much too soft here. Its permittivity in r²SCAN+rVV10 is about 270 along a and 440 along c, against a measured 90 and 167 at room temperature, and 115 and 251 at 4 K (Samara and Peercy). So it probably turns polar too readily with strain or dopants. In PBEsol even the stress-free crystal distorts, by its vibration at (½, ½, ¼), which the real one doesn't."], "agreement": {"margin": 0.3, "all methods": {"on_each_pair's_order": {"agree": 7, "disagree": 2, "too_close_to_tell": 1}}}}, {"quantity": "1000 over the mean static permittivity"}, {"quantity": "the permittivity between fields of ±1 MV/cm normal to the film", "methods_and_checks": ["DFT in VASP at 0 K, in small ordered cells, from structures that the learned potential PET-MAD proposed. Each functional has its own relaxations. Of the checks against measurements that bear on such cells, r²SCAN+rVV10 passed none and missed 1, as the members' records say. A doped cell is one arrangement in one shape of cell, either of which can decide the sign of a change."], "agreement": {"margin": 6.9, "all methods": {"on_each_pair's_order": {"agree": 10, "disagree": 0}}}}, {"quantity": "the gap, in eV", "methods_and_checks": ["DFT in VASP at 0 K, in small ordered cells, from structures that the learned potential PET-MAD proposed. Each functional has its own relaxations, but for the hybrids and any G₀W₀, which are on the r²SCAN+rVV10 structures. Of the checks against measurements that bear on such cells, HSE06 passed 1 and missed none, as the members' records say. A doped cell is one arrangement in one shape of cell, either of which can decide the sign of a change."], "agreement": {"margin": 0.02, "all methods": {"on_each_pair's_order": {"agree": 6, "disagree": 0, "too_close_to_tell": 4}}}}]}